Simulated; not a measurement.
{"formula": "Cu2CdGeTe2Se2", "space_group": "I-42m", "property": "random alloy", "of": {"alloy": "Cu2CdGe(Te1-xSex)4", "x": 0.5}, "method": {"name": "r²SCAN+rVV10 on a special quasirandom cell of 80 atoms, at 0 K and without the entropy of mixing; the gap is HSE06's without spin–orbit coupling, self-consistent on one k-point, plus what a dense mesh adds in the end members, and with degenerate band edges averaged", "program": "The DFT code, and icet 4.0 for the arrangement", "known_error": "In our tests on 80 compounds of Cu or Ag, HSE06 missed the measured gap by 0.35 eV on average, and was usually too narrow; in 15 alloys, mostly of tetrahedral semiconductors, its bowing was 0.2 eV off on average."}, "notes": ["The distances are means over each shared site's 4 nearest atoms.", "The formation energy is relative to fcc Cu, hcp Cd, diamond Ge, trigonal Se and trigonal Te.", "Coordinates of k are in the reciprocal axes of the conventional cell."], "structure": {"cell": {"a": 5.946, "c": 11.483}, "sites": [["Cu", "4d", 0, 0.5, 0.25], ["Cd", "2a", 0, 0, 0], ["Ge", "2b", 0, 0, 0.5], [{"Te": 0.5, "Se": 0.5}, "8i", 0.2336, 0.2336, 0.3633]], "relaxed_in": "r²SCAN+rVV10", "starting_structure": "one between the relaxed Cu2CdGeTe4 and Cu2CdGeSe4, both begun in the structure of Cu2CdGeTe4, which is a calculated one from the Materials Project"}, "values": {"band_gap_eV": 0.74, "band_gap_with_spin_orbit_eV": 0.65, "gap_type": "direct", "valence_top_at": "Γ", "conduction_bottom_at": "Γ", "gaps_to_the_conduction_edge_at_other_points_eV": {"zone-boundary point k = (0.5, 0.5, 0)": 0.95}, "bowing_at_this_x_eV": 0.28, "bowing_with_spin_orbit_eV": 0.22, "end_members_gaps_in_this_structure_eV": {"Cu2CdGeTe4": 0.68, "Cu2CdGeSe4": 0.88}, "mixing_energy_meV_per_atom": 14.4, "interaction_parameter_eV_per_shared_site": 0.115, "formation_energy_eV_per_atom": -0.286, "density_g_per_cm3": 5.93, "volume_Å3_per_atom": 25.37, "volume_above_vegards_law_percent": 0.0, "mean_nearest_neighbour_distances_Å": {"Cu–Te": 2.55, "Cu–Se": 2.41, "Cd–Te": 2.81, "Cd–Se": 2.67, "Ge–Te": 2.61, "Ge–Se": 2.43}}, "ground_state": {"method": "r²SCAN+rVV10", "program": "dft", "energy_above_hull_meV_per_atom": 26}, "notes_on_the_results": {"notes": ["The gap with spin–orbit coupling is HSE06's, less the 0.09 eV that the coupling takes from r²SCAN+rVV10's gap in this cell.", "The bowing is of the gap at Γ, which is 0.74 eV in Cu2CdGeTe4 and 0.88 in Cu2CdGeSe4.", "Among measured and predicted phases the hull is of Cu3GeTe4 (I-42m), CdSe (P6_3mc), Cu5Ge2Se7 (C2) and GeTe (R-3m), and lies 12 meV per atom below the end members in this structure, from which the mixing energy is taken.", "The structure is the supercell's average, in Cu2CdGeTe4's symmetry, and the atoms lie up to 0.27 Å from its sites. A learned potential took the relaxation's first steps, and DFT finished it."]}, "run_times": {"this_property": ["r²SCAN+rVV10 single point, 6 runs (8 atoms): from 6 s (36 k-points, spin-polarised) to 19 s (200 k-points) on 4 vCPUs, summing to 72 s.", "r²SCAN+rVV10 relaxation (8 atoms, 75 k-points, 5 steps): 19 s on 4 vCPUs (Intel Xeon).", "r²SCAN+rVV10 single point with band energies, 4 runs (8 atoms, 5×5×5 k-mesh): from 13 s (bands at 7 k-points) to 24 s (bands at 70 k-points) on 4 vCPUs, summing to 72 s.", "r²SCAN+rVV10+SOC single point with band energies (8 atoms, 75 k-points, bands at 9 k-points): 59 s on 4 vCPUs (Intel Xeon Platinum 8488C).", "r²SCAN+rVV10+SOC single point with density of states (8 atoms, 75 k-points, 600-point k-mesh for the density of states): 3.8 min on 4 vCPUs (Intel Xeon 6975P-C).", "The learned potential PET-MAD, first guess at the structure, which DFT may not use (8 atoms): 10 s on 4 vCPUs (AMD EPYC).", "r²SCAN+rVV10 single point, 7 runs (8 atoms): from 17 s (75 k-points, spin-polarised, light settings) to 43 s (200 k-points) on 4 vCPUs (Intel Xeon), summing to 3.1 min.", "r²SCAN+rVV10 relaxation (8 atoms, 5×5×5 k-mesh, 5 steps): 44 s on 4 vCPUs (Intel Xeon).", "r²SCAN+rVV10 relaxation (80 atoms, 2×2×2 k-mesh, 5 steps): 1.9 min on 16 vCPUs (Intel Xeon).", "r²SCAN+rVV10 single point with band energies, 5 runs (8 atoms): from 8 s (10 k-points, bands at 2 k-points) to 38 s (147 k-points, bands at 70 k-points) on 4 vCPUs (Intel Xeon), summing to 92 s.", "r²SCAN+rVV10 single point with band energies (80 atoms, 1 k-point, bands at 2 k-points): 34 s on 16 vCPUs (Intel Xeon).", "The learned potential PET-MAD, relaxations of the shaken end members, with the choice of their supercell (80 atoms): 49 s on 4 vCPUs (AMD EPYC).", "HSE06 single point with band energies, 4 runs (8 atoms, bands at 2 k-points): from 12 s (10 k-points) to 33 s (75 k-points) on 16 vCPUs, summing to 74 s.", "icet and the learned potential PET-MAD, search for a special quasirandom structure, and its relaxation to start DFT from (80 atoms): 45 s on 4 vCPUs (AMD EPYC).", "r²SCAN+rVV10+SOC single point with band energies, 2 runs (8 atoms, 10 k-points, bands at 2 k-points): 20 to 25 s each on 4 vCPUs (Intel Xeon).", "r²SCAN+rVV10+SOC single point with band energies (80 atoms, 1 k-point, bands at 1 k-point): 95 s on 16 vCPUs (Intel Xeon).", "HSE06 single point with unfolded bands (80 atoms, 1 k-point, bands at 2 k-points): 25 min on 32 vCPUs (Intel Xeon).", "Together these used 16 vCPU-hours.", "Of these, the runs added for a random alloy's supercell (methods run: r²SCAN+rVV10, a learned potential, HSE06, r²SCAN+rVV10+SOC) used 15 vCPU-hours.", "A calculation may also rest on runs that weren't added for it.", "Its runs, timed or not, include those on its pure end members."]}}